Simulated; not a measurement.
{"formula": "Tl2NpF6", "space_group": "P4_2/mnm", "property": "Bader charges", "method": {"name": "r²SCAN+U (U = 1 eV on Np), with Bader's analysis of the density", "program": "our DFT code", "known_error": "In our tests on over 100 crystals, our DFT code's and VASP's mean charges of an element differed by 0.01 e in the median, and by about 0.3 e at most, in perchlorates, where our DFT code's match a calculation with all the electrons."}, "notes": ["A Bader charge is not an oxidation state: in a salt it's usually smaller, and in an alloy it also counts how the atoms share the space.", "Our own script averages the atoms' charges, and gives any maximum of the density on a bond between two like atoms of a non-metal or metalloid to those atoms.", "The values leave out spin–orbit coupling.", "The remaining notes are on the crystal's structure and ground state.", "The ground state's moments on neptunium are the spins alone, without the orbital moments that spin–orbit coupling brings. The real moments on neptunium, and their order, may be quite different, or they may vanish.", "With spin–orbit coupling a gap in r²SCAN+U is usually too narrow, so it needn't be nearer the real one than the gap without.", "r²SCAN+U can choose the wrong magnetic order, or give one to a crystal that really has none."], "caution": "The crystal's structure or ground state is in some doubt; see the notes after the results.", "values": {"mean_charges_e": {"Tl": 0.91, "Np": 2.78, "F": -0.77}, "mean_basin_volumes_Å3": {"Tl": 32.8, "Np": 17.1, "F": 18.5}}, "structure": {"cell": {"a": 5.804, "c": 12.319}, "sites": [["Tl", "4e", 0, 0, 0.3363], ["Np", "2a", 0, 0, 0], ["F", "4f", 0.2668, 0.2668, 0], ["F", "8j", 0.3212, 0.3212, 0.3702]], "relaxed_in": "r²SCAN+U (U = 1 eV on Np)", "starting_structure": "a calculated one from the Alexandria database"}, "ground_state": {"method": "r²SCAN+U", "program": "our DFT code", "energy_above_hull_meV_per_atom": 51, "magnetic_order": "ferromagnetic", "kind_of_order_is_decided_in_this_method": false}, "notes_on_the_results": {"notes": ["The basins leave out 7% of the cell, where the density is under 0.001 electrons per bohr³.", "The remaining notes are on the crystal's structure and ground state.", "Another structure of this formula, one from the Materials Project in space group Cmcm, lies 51 meV per atom below the crystal.", "The magnetic order is undecided, since the lowest states are too close to rank with confidence.", "The gap depends on the order: in r²SCAN+U and on the same k-points, another state, with opposed spins and no net moment, has a gap that is 0.11 eV wider."]}, "run_times": {"this_property": ["Our DFT code, r²SCAN+U single point with Bader charges (18 atoms, 100 k-points, spin-polarised): 16 s on 16 vCPUs (AMD EPYC)."]}}